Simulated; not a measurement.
{"title": "On fluorinated wurtzite ZnO(10-10), with 11.9 F per nm², one Zn atom takes 1 OCH₃ in exchange for the surface's halide", "sort": "ligand exchange", "process": "A model of a step in thermal atomic layer etching. Materials and reagents are varied systematically, so this pair needn't be a known or workable etch.", "surface": "fluorinated wurtzite ZnO(10-10), with 11.9 F per nm². The reacting atom is one of the top Zn atoms, chosen for its bonds to F. It starts with 4 F and 1 O as neighbours, of which no F is terminal.", "notation": "Each energy is that of its equation's right side less the left, so it's negative where energy is released. What isn't in square brackets is a gas.", "series": [{"series": "On fluorides and fluorinated surfaces, a metal atom takes 1 OCH₃ in exchange for the surface's halide", "what_changes": "the surface", "here": "fluorinated wurtzite ZnO(10-10), with 11.9 F per nm²"}, {"series": "On fluorinated wurtzite ZnO(10-10), with 11.9 F per nm², one Zn atom takes 1 of an anionic ligand in exchange for the surface's halide", "what_changes": "the ligand", "here": "OCH₃"}, {"series": "On fluorinated wurtzite ZnO(10-10), with 11.9 F per nm², one Zn atom takes one OCH₃ after another", "what_changes": "their number", "here": 1}], "method": {"slab": "The slab was cut from the bulk crystal, with 4 bilayers, of which the lowest 2 are held. Some of the top layer's O were each exchanged for two F, at places that were sought with the learned potential PET-MAD and ranked in r²SCAN+rVV10. That layer is an oxyfluoride, with about a quarter of the F below the surface. Its back has the same ending, which is held too. For this record DFT relaxed all but the 72 held atoms of the slab's 144 (Zn₆₄O₄₈F₃₂), in a periodic cell of 12.23 by 12.23 Å at 116° (1.34 nm²) that is 32.5 Å high.", "dft": "Plane-wave PAW DFT in our DFT code, with a cutoff of 570 eV (around which the plane waves fade out), the Γ point alone, Gaussian smearing of 0.02 eV and a dipole correction. Each gas is one molecule in a box, at the same cutoff. Structures were converged on r²SCAN+rVV10's own forces, to 0.03 eV/Å unless a doubt says otherwise, by our optimiser, in which a learned potential only chooses the next point. Each energy is then a single point with a search for lower electronic states, magnetic ones included. The values in HSE06-D3(BJ), rev-vdW-DF2, RPBE and ωB97M-V are such single points on r²SCAN+rVV10's structures, and not those methods' own minima or saddles. RPBE has no dispersion term, so can put a state that dispersion binds, as it does a large adsorbed molecule, far too high.", "search": "Each changed surface was searched with the potential PET-MAD-S 1.6, learned from r²SCAN without spin, with D3(BJ) added, in 144 to 624 relaxations from random starts, short hot dynamics, ligands placed anew and hops of anions. Only forms in which every ligand is whole and bonded to the reacting atom, and no other metal atom has moved by over 1.6 Å, were counted. Those counts include a deeper search, from new starts and with more moves of anions, for the surface without its Zn atom and 2 F. The vacancy was also searched without the limit on moves, which gained 0.1 eV at most. Molecules' shapes and spins were searched with the learned potential OrbMol-v2. DFT relaxed the lowest one or few of each, and its own lowest is given. A lower form may exist."}, "known_errors": ["This sort missed our check against the temperatures at which chlorosilanes and TiCl₄ begin to etch fluoride powders, which tests only an order. Over 17 cases, the energy of an atom's whole removal from one flat face in r²SCAN+rVV10 put 28 of 38 like pairs (74%) in the measured order, where the mark was 75% and chance gives 50%. Those cases rest on seven slabs, and no other ligand or sort of surface was tested.", "A search with twice the effort and another seed led DFT to a form of one of the changed surfaces over 0.1 eV lower in 11 of 46 repeated cases (by up to 1.33 eV). Those repeats were made without any deeper search. On halides, slabs with 1.5 to 2.1 times the atoms changed 12 cases' energies by 0.076 eV on average (2.1% of their mean size), and by at most 0.22. VASP, on the same structures and where it found the same total moments, changed 26 cases' energies by 0.035 eV on average (1.3% of their mean size), and by at most 0.18. A finer k-mesh changed 24 cases' energies by 0.007 eV on average (0.2% of their mean size), and by at most 0.08.", "With two or more ligands on the atom, one search alone can miss a far lower form. ", "Molecules and crystals passed our check of the changes between like cases, against measured or tabulated enthalpies, which include the vibrations that these energies lack. r²SCAN+rVV10's mean errors, with their shares of the enthalpies' mean size, were 0.17 eV (5%) for 19 sublimations of halides, 0.10 eV (9%) for 13 gaseous dimers and adducts, 0.31 eV (33%) for 9 gas reactions that each exchange two to four F for Cl (half of it from InF₃ alone) and 0.33 eV (35%) for 4 reactions that form gaseous acetylacetonates. In the first two groups its values mostly lie above the enthalpies. On r²SCAN+rVV10's structures the four shares were 4, 8, 50 and 52% in HSE06-D3(BJ); 11, 10, 39 and 46% in rev-vdW-DF2; 43, 42, 41 and 53% in RPBE; 4, 5, 35 and 24% in ωB97M-V.", "Energies are electronic ones, extrapolated to no smearing, with no zero-point, thermal or entropy terms and no spin–orbit coupling. They hold for this slab and coverage, and the slab's size wasn't varied for this case.", "These are differences between minima. No barrier was calculated, nor any decomposition of the ligands, and each gas is the one written molecule, though some would condense or form larger ones."], "values": [{"quantity": "energy to take up the last ligand from its acid", "definition": "[the starting surface] + CH₃OH → [the surface with 1 OCH₃ on its Zn atom and 1 F fewer] + HF", "eV": {"r²SCAN+rVV10": -0.04, "HSE06-D3(BJ)": -0.06, "rev-vdW-DF2": -0.09, "RPBE": 0.19, "ωB97M-V": -0.07}, "agreement": "The 4 methods with dispersion agree on the sign, and span 0.05 eV. RPBE, without dispersion, has the opposite sign to r²SCAN+rVV10."}, {"quantity": "energy for the atom to leave with its ligands", "definition": "[the surface with 1 OCH₃ on its Zn atom and 1 F fewer] → [the surface without its Zn atom and 2 F] + ZnF(OCH₃)", "eV": {"r²SCAN+rVV10": 3.16, "HSE06-D3(BJ)": 3.02, "rev-vdW-DF2": 2.64, "RPBE": 1.6, "ωB97M-V": 3.13}, "agreement": "The 4 methods with dispersion agree on the sign, and span 0.52 eV, or 16% of r²SCAN+rVV10's value. RPBE, without dispersion, has the same sign as r²SCAN+rVV10."}, {"quantity": "energy for the atom to leave as its plain halide", "definition": "[the starting surface] → [the surface without its Zn atom and 2 F] + ZnF₂", "eV": {"r²SCAN+rVV10": 2.76, "HSE06-D3(BJ)": 2.6, "rev-vdW-DF2": 2.21, "RPBE": 1.41, "ωB97M-V": 2.68}, "agreement": "The 4 methods with dispersion agree on the sign, and span 0.55 eV, or 20% of r²SCAN+rVV10's value. RPBE, without dispersion, has the same sign as r²SCAN+rVV10."}, {"quantity": "energy of the whole removal from this site", "definition": "[the starting surface] + CH₃OH → [the surface without its Zn atom and 2 F] + ZnF(OCH₃) + HF", "eV": {"r²SCAN+rVV10": 3.12, "HSE06-D3(BJ)": 2.96, "rev-vdW-DF2": 2.54, "RPBE": 1.79, "ωB97M-V": 3.07}, "agreement": "The 4 methods with dispersion agree on the sign, and span 0.58 eV, or 19% of r²SCAN+rVV10's value. RPBE, without dispersion, has the same sign as r²SCAN+rVV10."}, {"quantity": "energy to take up the last ligand from another reagent", "definition": "[the starting surface] + Si(CH₃)₃(OCH₃) → [the surface with 1 OCH₃ on its Zn atom and 1 F fewer] + SiF(CH₃)₃", "eV": {"r²SCAN+rVV10": -0.58, "HSE06-D3(BJ)": -0.57, "rev-vdW-DF2": -0.59, "RPBE": -0.42, "ωB97M-V": -0.58}, "agreement": "The 4 methods with dispersion agree on the sign, and span 0.02 eV, or 3% of r²SCAN+rVV10's value. RPBE, without dispersion, has the same sign as r²SCAN+rVV10."}, {"quantity": "energy of the whole removal from this site by that reagent", "definition": "[the starting surface] + Si(CH₃)₃(OCH₃) → [the surface without its Zn atom and 2 F] + ZnF(OCH₃) + SiF(CH₃)₃", "eV": {"r²SCAN+rVV10": 2.58, "HSE06-D3(BJ)": 2.45, "rev-vdW-DF2": 2.04, "RPBE": 1.18, "ωB97M-V": 2.55}, "agreement": "The 4 methods with dispersion agree on the sign, and span 0.54 eV, or 21% of r²SCAN+rVV10's value. RPBE, without dispersion, has the same sign as r²SCAN+rVV10."}], "notes": ["Around the vacancy, 1 of the surface's own O has changed site. That state's energy includes this, on which the methods can differ much."], "states": {"about": "All of these are r²SCAN+rVV10's, unless a key names another method. An atom's number is its place in the cell, and a bonded neighbour is any atom within about 1.3 times the sum of the covalent radii. A slab's gap and edges are those of the whole thin slab at its k-points, surface states and underside included, so they aren't the material's own. Where a molecule has no bound empty level, its LUMO is a state of its box. The dipole is the whole cell's, and is positive where its positive end is on top. Numbers differ from state to state. Positions are those of the reacting atom, its ligands and their bonded neighbours, or of the atoms around a vacancy, with the vacuum along +z.", "each": [{"state": "the starting surface", "formula": "Zn₆₄O₄₈F₃₂", "bonded_neighbours_Å": {"Zn131": "F139 1.92, F144 1.94, F122 2.08, F107 2.23, O117 2.01"}, "bonds_that_tie_it_to_the_surface_Å": {"Zn131": [1.92, 1.94, 2.01, 2.08, 2.23]}, "bader_charges_e": {"Zn131": 1.46}, "gap_eV": {"r²SCAN+rVV10": 1.79, "HSE06-D3(BJ)": 3.08}, "band_edges_from_the_vacuum_eV": {"r²SCAN+rVV10": {"highest_filled": -7.93, "lowest_empty": -6.14}, "HSE06-D3(BJ)": {"highest_filled": -8.88, "lowest_empty": -5.8}}, "dipole_e_Å": -0.04, "positions_Å": "F107 -1.09 4.79 15.83; O117 0.61 7.13 16.27; F122 1.87 4.48 16.88; Zn131 0.19 5.58 17.47; F139 -0.90 4.21 18.26; F144 0.99 6.71 18.82"}, {"state": "the surface with 1 OCH₃ on its Zn atom and 1 F fewer", "formula": "Zn₆₄CH₃O₄₉F₃₁", "other_starts_relaxed_by_dft_lie_higher_by_eV": [0.09, 0.13], "bonded_neighbours_Å": {"Zn131": "O144 1.93, O117 2.01, F143 1.96, F122 2.10, F107 2.27"}, "bonds_that_tie_it_to_the_surface_Å": {"Zn131": [1.96, 2.01, 2.1, 2.27]}, "ligands'_bonds_to_metal_atoms_Å": ["OCH₃: O144–Zn131 1.93, O144–Zn136 1.96"], "rise_from_its_starting_place_Å": 0.02, "bader_charges_e": {"Zn131": 1.42, "O144": -1.19, "sum over the ligands": -0.61}, "gap_eV": {"r²SCAN+rVV10": 1.78, "HSE06-D3(BJ)": 3.05}, "band_edges_from_the_vacuum_eV": {"r²SCAN+rVV10": {"highest_filled": -7.55, "lowest_empty": -5.77}, "HSE06-D3(BJ)": {"highest_filled": -8.48, "lowest_empty": -5.43}}, "dipole_e_Å": 0.23, "positions_Å": "F107 -1.07 4.71 15.79; O117 0.61 7.13 16.28; F122 1.85 4.50 16.89; Zn131 0.16 5.59 17.49; Zn136 -1.46 2.55 17.61; F143 1.01 6.73 18.84; O144 -1.10 4.36 18.28; C145 -1.60 4.65 19.60; H146 -1.03 5.47 20.04; H147 -2.65 4.91 19.54; H148 -1.49 3.77 20.24"}, {"state": "CH₃OH", "formula": "CH₄O", "bonded_neighbours_Å": {"H1": "O2 0.96"}, "bader_charges_e": {"H1": 0.56, "O2": -1.11}}, {"state": "HF", "formula": "HF", "bonded_neighbours_Å": {"H1": "F2 0.92"}, "bader_charges_e": {"H1": 0.72, "F2": -0.72}}, {"state": "the surface without its Zn atom and 2 F", "formula": "Zn₆₃O₄₈F₃₀", "other_starts_relaxed_by_dft_lie_higher_by_eV": [0.12, 0.54, 0.57], "bonded_neighbours_Å": {"F141": "Zn113 2.04, Zn101 2.05, Zn132 2.16", "F122": "Zn110 1.92, Zn115 1.98", "Zn113": "O126 1.84, O97 1.94, F124 1.99, F141 2.04", "Zn112": "O127 1.84, O95 1.94, F124 1.99, F106 2.04", "Zn101": "O99 1.93, O79 1.94, O76 1.96, F141 2.05", "Zn135": "O128 1.86, O120 1.96, F139 1.93, F106 2.23", "Zn91": "O78 1.94, O96 1.94, O76 1.95, F106 2.04", "O117": "Zn90 1.93, Zn109 1.94, Zn132 1.97, Zn130 2.05"}, "gap_eV": {"r²SCAN+rVV10": 1.8, "HSE06-D3(BJ)": 3.09}, "dipole_e_Å": 0.03, "positions_Å": "Zn91 -0.54 4.08 14.19; Zn101 1.22 6.85 14.25; Zn112 -2.98 5.39 16.13; Zn113 -1.09 8.41 16.19; O117 2.30 10.07 16.04; F122 2.46 4.15 17.10; Zn135 -1.55 2.36 17.23; F141 0.70 7.43 16.14"}, {"state": "ZnF(OCH₃)", "formula": "ZnCH₃OF", "bonded_neighbours_Å": {"Zn1": "F2 1.72, O3 1.74"}, "bader_charges_e": {"Zn1": 1.27, "F2": -0.7, "O3": -1.13}, "homo_lumo_gap_eV": {"r²SCAN+rVV10": 4.67, "HSE06-D3(BJ)": 5.75}, "positions_Å": "Zn1 7.76 7.71 8.02; F2 8.02 8.15 6.38; O3 7.43 7.14 9.63; C4 7.73 7.89 10.79; H5 7.44 7.30 11.66; H6 7.18 8.84 10.83; H7 8.80 8.11 10.88"}, {"state": "ZnF₂", "formula": "ZnF₂", "bonded_neighbours_Å": {"Zn1": "F3 1.71, F2 1.71"}, "bader_charges_e": {"Zn1": 1.36, "F3": -0.68}}, {"state": "Si(CH₃)₃(OCH₃)", "formula": "SiC₄H₁₂O", "bonded_neighbours_Å": {"Si1": "O14 1.65, C6 1.86, C10 1.87, C2 1.87"}, "bader_charges_e": {"Si1": 3.05, "C10": -0.73, "O14": -1.42}}, {"state": "SiF(CH₃)₃", "formula": "SiC₃H₉F", "bonded_neighbours_Å": {"Si1": "F2 1.61, C11 1.86, C3 1.86, C7 1.86"}, "bader_charges_e": {"Si1": 3.06, "F2": -0.88, "C11": -0.75}}]}, "run_times": ["r²SCAN+rVV10 relaxation in our DFT code, with the learned potential PET-MAD choosing the steps, 11 runs (141 to 148 atoms): 41 to 180 s each on 16 vCPUs (AMD EPYC, Intel Xeon, Intel Xeon 6975P-C).", "r²SCAN+rVV10 single point in our DFT code, with a search for lower electronic states, 11 runs (141 to 148 atoms): 67 to 132 s each on 16 vCPUs (AMD EPYC, Intel Xeon 6975P-C).", "search for low forms with the learned potential PET-MAD and D3(BJ), 6 runs (141 to 148 atoms): 1,010 to 4,819 s each on 16 vCPUs (AMD EPYC).", "search for low forms with the learned potential PET-MAD and D3(BJ) (144 atoms): 1,918 s on 32 vCPUs (AMD EPYC).", "rev-vdW-DF2 single point in our DFT code, with a search for lower electronic states, 4 runs (141 to 148 atoms): 48 to 234 s each on 16 vCPUs (AMD EPYC, Intel Xeon, Intel Xeon 6975P-C).", "RPBE single point in our DFT code, with a search for lower electronic states, 4 runs (141 to 148 atoms): 33 to 145 s each on 16 vCPUs (AMD EPYC, AMD EPYC 9R45, Intel Xeon).", "HSE06-D3(BJ) single point in our DFT code, with a search for lower electronic states (144 atoms): 15 s on one H200.", "ωB97M-V single point in our DFT code, with a search for lower electronic states (144 atoms): 29 s on one H200.", "HSE06-D3(BJ) single point in our DFT code, with a search for lower electronic states (148 atoms): 20 s on one H100.", "ωB97M-V single point in our DFT code, with a search for lower electronic states, 3 runs (141 to 148 atoms): 937 to 2,742 s each on 16 vCPUs (AMD EPYC, Intel Xeon).", "search for a molecule's low forms with the learned potential OrbMol-v2, 6 runs (2 to 18 atoms): 9 to 34 s each on 8 vCPUs (AMD EPYC, Intel Xeon).", "r²SCAN+rVV10 relaxation of a molecule in our DFT code, with the learned potential OrbMol-v2 choosing the steps, 6 runs (2 to 18 atoms): 12 to 25 s each on 16 vCPUs (AMD EPYC).", "r²SCAN+rVV10 single point of a molecule in our DFT code, with a search for lower electronic states, 6 runs (2 to 18 atoms): 30 to 57 s each on 8 vCPUs (AMD EPYC).", "rev-vdW-DF2 single point of a molecule in our DFT code, with a search for lower electronic states, 6 runs (2 to 18 atoms): 16 to 36 s each on 8 vCPUs (AMD EPYC).", "RPBE single point of a molecule in our DFT code, with a search for lower electronic states, 6 runs (2 to 18 atoms): 9 to 18 s each on 8 vCPUs (AMD EPYC).", "HSE06-D3(BJ) single point of a molecule in our DFT code, with a search for lower electronic states, 4 runs (2 to 14 atoms): 19 to 38 s each on 8 vCPUs (AMD EPYC).", "ωB97M-V single point of a molecule in our DFT code, with a search for lower electronic states, 3 runs (2 to 6 atoms): 60 to 80 s each on 8 vCPUs (AMD EPYC).", "HSE06-D3(BJ) single point in our DFT code, with a search for lower electronic states, 2 runs (141 atoms): 345 to 509 s each on 16 vCPUs (AMD EPYC, Intel Xeon).", "HSE06-D3(BJ) single point of a molecule in our DFT code, with a search for lower electronic states, 2 runs (7 to 18 atoms): 9 to 10 s each on one H200.", "ωB97M-V single point of a molecule in our DFT code, with a search for lower electronic states, 3 runs (7 to 18 atoms): 14 to 20 s each on one H200.", "a run of our DFT code that needed more memory (14 atoms): 55 s on 8 vCPUs (AMD EPYC)."]}